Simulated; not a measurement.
{"formula": "Ta2NiRuSn2", "space_group": "I-42d", "property": "band gap under pressure", "method": {"name": "r²SCAN, from cells of slightly less and more volume with the shape and atoms relaxed, at 0 K", "program": "dft", "known_error": "In our tests of r²SCAN on nine mostly stiff crystals without moments, the gap's dE/d ln V was on average 1.0 eV from the measured one and its dE/dP 7 meV per GPa, though a soft crystal's error per GPa can be many times that."}, "notes": ["The slopes leave out spin–orbit coupling, which can change them.", "The remaining notes are on the crystal's structure and ground state.", "In an intermetallic compound, boride, carbide or silicide of a transition metal, the gap in r²SCAN can be too wide as well as too narrow."], "caution": "Some of these results are doubtful; see the notes after them.", "structure": {"cell": {"a": 6.077, "c": 12.111}, "sites": [["Ta", "8d", 0.2524, 0.25, 0.125], ["Ni", "4a", 0, 0, 0], ["Ru", "4b", 0, 0, 0.5], ["Sn", "8d", 0.7621, 0.25, 0.125]], "relaxed_in": "r²SCAN", "starting_structure": "a calculated one from the Open Quantum Materials Database"}, "values": {"gap_slope_with_pressure_meV_per_GPa": -3.5, "gap_slope_with_log_volume_eV": 0.6, "least_direct_gap_slope_with_log_volume_eV": 0.73, "hydrostatic_bulk_modulus_GPa": 173}, "ground_state": {"method": "r²SCAN", "program": "dft", "energy_above_hull_meV_per_atom": 0, "band_gap_eV": 0.43, "band_gap_with_spin_orbit_eV": 0.42, "magnetic_order": "none"}, "notes_on_the_results": {"notes": ["With 2% less and more volume (steps of 0.02 in ln V), and the shape and atoms relaxed, the pressure changes by +3.60 and −3.30 GPa, which is a bulk modulus of 173 GPa. Each 1% of volume changes a by 0.33% and c by 0.34%.", "The r²SCAN gap changes by −13 meV when squeezed and by +11 meV when stretched, so dE/d ln V is 0.60 eV and dE/dP is −3.5 meV per GPa.", "The least direct gap changes by −15 meV when squeezed and by +14 meV when stretched, so its dE/d ln V is 0.73 eV and its dE/dP is −4.2 meV per GPa.", "A slope of under 1 eV in the volume is within the method's error, so even its sign is unsure."]}, "run_times": {"this_property": ["r²SCAN relaxation in a fixed cell, 5 runs (12 atoms, 200 k-points): from 13 s (1 step) to 22 s (4 steps) on 16 vCPUs (AMD EPYC), summing to 96 s.", "r²SCAN single point with band energies, 3 runs (12 atoms, 5×5×5 k-mesh): from 26 s (bands at 32 k-points) to 29 s (bands at 38 k-points) on 4 vCPUs (AMD EPYC), summing to 81 s.", "Together these used 31 vCPU-minutes."]}}